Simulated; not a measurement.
{"formula": "AgNi2S3", "space_group": "P-3m1", "property": "magnetic ground state among collinear orders", "method": {"name": "r²SCAN", "program": "dft", "known_error": "On metals of V to Ni other than oxides and halides in our tests, it told rightly whether a magnet has a net moment or is an antiferromagnet in 82 of 96, made strong magnets' net moments 14% too large on average, and gave moments to 13 of 22 that have no magnetic order. Its competing phases and elements may have used any of our builds. Put on one zero, their energies agreed within 0.13 meV per atom in nine of ten, but about one magnetic run in fifty ended in another state."}, "notes": ["r²SCAN puts Cu's and Ag's filled d levels too high, so such a compound's gap is typically 0.6 to 1.1 eV too narrow, and can close."], "structure": {"cell": {"a": 6.632, "c": 5.128}, "sites": [["Ag", "2d", "1/3", "2/3", 0.3742], ["Ni", "1a", 0, 0, 0], ["Ni", "3e", 0.5, 0, 0], ["S", "6i", 0.1735, 0.8265, 0.7827]], "relaxed_in": "r²SCAN", "starting_structure": "a calculated one from the Alexandria database"}, "values": {"magnetic_order": "none", "kind_of_order_is_decided_in_this_method": true, "net_moment_μB_per_formula_unit": 0.0}, "ground_state": {"method": "r²SCAN", "program": "dft", "energy_above_hull_meV_per_atom": 31}, "notes_on_the_results": {"notes": ["No lower state came from starting with parallel or opposed spins."]}}